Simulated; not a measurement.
{"formula": "Sc2Zn3Si", "space_group": "Fmmm", "property": "magnetic ground state among collinear orders", "method": {"name": "r²SCAN", "program": "dft", "known_error": "On metals with no moment on V to Ni or in an f shell in our tests, it told rightly whether a magnet has a net moment or is an antiferromagnet in 4 of 7, gave moments to 7 of 18 that have no magnetic order, and made weak magnets' moments several times too large. Its competing phases and elements may have used any of our builds. Put on one zero, their energies agreed within 0.13 meV per atom in nine of ten, but about one magnetic run in fifty ended in another state."}, "notes": ["The moments are spins alone, and a site's is that within a sphere whose radius is about 0.4 of its atom's shortest bond.", "A label such as Sc1 counts that element's sites, in the structure's order.", "The polarisation is averaged over about 0.1 eV."], "caution": "Some of these results are doubtful; see the notes after them.", "values": {"magnetic_order": "ferromagnetic", "kind_of_order_is_decided_in_this_method": false, "net_moment_μB_per_formula_unit": 0.42, "magnetisation_T": 0.049, "site_moments_μB": {"Sc1": 0.09, "Sc2": 0.15}, "spin_polarisation_at_fermi_level_percent": 1, "list_of_orders": [{"order": "parallel spins", "energy_meV_per_magnetic_atom": 0}, {"order": "no moments", "energy_meV_per_magnetic_atom": 4.0}]}, "structure": {"cell": {"a": 6.505, "b": 8.452, "c": 14.618}, "sites": [["Sc", "8f", 0.25, 0.25, 0.25], ["Sc", "8g", 0.2475, 0, 0], ["Zn", "8i", 0, 0, 0.167], ["Zn", "16m", 0, 0.2482, 0.4168], ["Si", "8i", 0, 0, 0.3339]], "relaxed_in": "r²SCAN", "starting_structure": "a calculated one from the Alexandria database"}, "ground_state": {"method": "r²SCAN", "program": "dft", "energy_above_hull_meV_per_atom": 45}, "notes_on_the_results": {"notes": ["By their coarse meshes of k-points, the list's energies can be several meV off.", "The magnetic order is undecided, since a rougher run with opposed spins, which are slight within the atomic spheres, ended near or below parallel spins and wasn't followed up. The values are for the lowest of the other states. DFT often gives a metal weak moments that the real one lacks, so this one's may not be real.", "No state is clearly lower than this one, of those found from 11 collinear starts. The list's distances and energies, per Sc, are from rougher runs with fewer k-points, on the structure relaxed from parallel spins. With the two compared states relaxed and with the full k-points, the best other state lies 4.9 meV per Sc higher. One rougher run, whose opposed spins are slight within the atomic spheres, ended 1.0 meV per Sc above parallel spins, and isn't counted among the other states. So parallel spins may lead by less or not at all."]}}